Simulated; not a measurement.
{"formula": "Sr2ZnSbP", "space_group": "Cmc2_1", "property": "lattice thermal conductivity", "of": {"temperature_K": 600}, "method": {"name": "the phonons' Boltzmann equation with three-phonon, four-phonon and isotope scattering, and wave-like tunnelling between branches, on forces from r²SCAN+rVV10", "program": "The DFT code, phono3py 4.13 and FourPhonon 1.3, with our own scripts for the force constants", "known_error": "In our test of r²SCAN near 300 K on 44 crystals that are bonded in three dimensions, it lay typically 13% above single crystals' measured values and 50% above polycrystals', and one in ten was off by a factor of 2."}, "notes": ["Sb and P are ordered here on sites with like surroundings, over which a real sample may mix them at random. The conductivity is the ordered model's. Scattering by disorder is left out, so the disordered alloy's may be several times lower, above all where it mixes unlike masses.", "The conductivity is a mean over directions, for the perfect lattice as it is at 0 K, whether or not that survives to this temperature.", "The force constants were fitted to the forces in 142 randomly displaced supercells, with Born charges found by perturbation theory with r²SCAN.", "The strongest bonds set the cubic forces' share, which says little of a loosely held atom.", "The carriers' medians are weighted by the heat that each mode carries, and that of the free path needn't be the product of the other two. These medians follow whichever modes still carry the heat, so more scattering can raise them.", "The carriers' speed along a direction is only its part that way, and the figures that name no direction are of the mean.", "Branches are counted from the lowest at each wavevector.", "The phonons' mesh has 918 wavevectors, and a listed mode's share of the heat is that of all its equivalent wavevectors together. The modes nearest Γ also stand for the longer waves that the mesh misses, so their shares, and those of the lowest frequencies, depend on the mesh.", "Tunnelling between branches is in the conductivity, and is left out of the shares of the heat and of the medians.", "An element's sites are numbered in the order in which the structure lists them.", "Wavevectors q are in the reciprocal axes of the conventional cell. After ≡ comes the shortest equivalent one.", "The values leave out spin–orbit coupling."], "caution": "The crystal's structure or ground state is in some doubt; see the notes after the results.", "values": {"conductivity_W_per_m_K": 1.1, "conductivity_by_axis_W_per_m_K": {"a": 1.7, "b": 0.77, "c": 0.87}, "isotopically_pure_conductivity_W_per_m_K": 1.1, "conductivity_in_100_nm_grains_W_per_m_K": 0.92, "conductivity_by_axis_within_one_100_nm_grain_W_per_m_K": {"a": 1.4, "b": 0.61, "c": 0.73}, "frequency_below_which_heat_is_carried_in_100_nm_grains_cm-1": {"50%": 48, "90%": 118}, "percent_of_heat_by_the_lowest_three_branches_in_100_nm_grains": 62, "lattice_thermal_diffusivity_mm2_per_s": 0.78, "isochoric_heat_capacity_MJ_per_m3_K": 1.42, "heat_carriers": {"median_free_path_nm": 13, "median_speed_km_per_s": 2.1, "median_lifetime_ps": 5.9, "percent_of_heat_capacity_that_carries_half_the_heat": 1.0}, "heat_carriers_along_the_best_direction": {"median_speed_km_per_s": 1.5, "median_lifetime_ps": 4.8, "percent_of_heat_capacity_that_carries_half_the_heat": 1.1}, "heat_carriers_along_the_worst_direction": {"median_speed_km_per_s": 1.7, "median_lifetime_ps": 10, "percent_of_heat_capacity_that_carries_half_the_heat": 0.19}, "frequency_below_which_heat_is_carried_cm-1": {"50%": 42, "90%": 108}, "percent_of_heat_by_frequency_cm-1": {"0 to 20": 15, "20 to 40": 33, "40 to 60": 21, "60 to 80": 13, "80 to 100": 6, "100 to 120": 4, "120 to 140": 2, "140 to 160": 1, "over 160": 4}, "percent_of_heat_by_branch": {"1": 23, "2": 22, "3": 23, "4": 3, "5": 6, "6": 4, "7 to 30": 19}, "modes_that_carry_the_most_heat": [{"branch": 3, "at": "q = (1/17, 0, 0)", "equivalent_wavevectors": 2, "frequency_cm-1": 22, "speed_km_per_s": 4.9, "lifetime_ps": 34, "percent_of_heat": 3.8}, {"branch": 3, "at": "q = (1/17, 1/3, 1/9)", "equivalent_wavevectors": 8, "frequency_cm-1": 37, "speed_km_per_s": 3.8, "lifetime_ps": 8.0, "percent_of_heat": 2.1}, {"branch": 3, "at": "q = (1/17, 0, 1/9)", "equivalent_wavevectors": 4, "frequency_cm-1": 28, "speed_km_per_s": 4.2, "lifetime_ps": 12, "percent_of_heat": 2.0}, {"branch": 3, "at": "q = (1/17, 1/3, 0)", "equivalent_wavevectors": 4, "frequency_cm-1": 33, "speed_km_per_s": 4.2, "lifetime_ps": 10, "percent_of_heat": 2.0}, {"branch": 3, "at": "q = (0, 1/3, 0)", "equivalent_wavevectors": 2, "frequency_cm-1": 25, "speed_km_per_s": 4.0, "lifetime_ps": 17, "percent_of_heat": 1.9}, {"branch": 3, "at": "q = (0, 1/3, 1/9)", "equivalent_wavevectors": 4, "frequency_cm-1": 31, "speed_km_per_s": 3.7, "lifetime_ps": 12, "percent_of_heat": 1.7}, {"branch": 1, "at": "q = (0, 0, 1/9)", "equivalent_wavevectors": 2, "frequency_cm-1": 12, "speed_km_per_s": 2.3, "lifetime_ps": 53, "percent_of_heat": 1.6}, {"branch": 2, "at": "q = (1/17, 1/3, 1/9)", "equivalent_wavevectors": 8, "frequency_cm-1": 24, "speed_km_per_s": 2.5, "lifetime_ps": 14, "percent_of_heat": 1.6}], "heat_capacity_weighted_anharmonic_linewidth_percent_of_frequency": 3.8, "cubic_forces_at_classical_thermal_displacements_percent_of_harmonic": 27, "four_phonon_percent_of_heat_carrying_phonons_scattering": 14, "tunnelling_percent_of_conductivity": 12}, "structure": {"cell": {"a": 4.351, "b": 18.385, "c": 7.192}, "sites": [["Sr", "4a", 0, 0.0115, 0], ["Sr", "4a", 0, 0.1925, 0.2413], ["Zn", "4a", 0, 0.3741, 0.0696], ["Sb", "4a", 0, 0.1657, 0.7455], ["P", "4a", 0, 0.4282, 0.7765]], "relaxed_in": "r²SCAN+rVV10", "starting_structure": "a calculated one, made by putting other elements into a structure from the Materials Project or the Crystallography Open Database and relaxing it with the learned potential PET-OMat"}, "ground_state": {"method": "r²SCAN+rVV10", "program": "dft", "energy_above_hull_meV_per_atom": 0, "magnetic_order": "none"}, "notes_on_the_results": {"notes": ["The conductivity would be 17% higher without four-phonon scattering, and 1% lower in the relaxation-time approximation.", "Our own correction for the longest sound waves, which phono3py's mesh samples poorly, gives 10% of the conductivity.", "The grains' walls are taken to scatter every phonon. The conductivity in grains includes 0.13 W/(m K) of tunnelling, which was calculated again with the walls' scattering added to the modes' widths. The values by axis within one grain include tunnelling.", "Tunnelling isn't calculated again for the mean values without four-phonon scattering and with one isotope of each element, but is held at 0.13 W/(m K).", "By the fitted force constants, the lowest optical mode at Γ is 55 cm⁻¹, with 62% of its kinetic energy on Sr (40% on Sr1 and 22% on Sr2) and 30% on Zn; and the lowest mode of the waves that double the cell, at the zone-boundary point q = (1, 0, 0) ≡ (0, 1, 0), is 35 cm⁻¹, moving the atoms mostly along c, with 40% of its kinetic energy on Sr (29% on Sr1 and 10% on Sr2), 32% on Sb and 20% on Zn. Under 40 cm⁻¹ the fit can be off by tens of cm⁻¹, and can hide a weak instability. A mode can be low because its atoms are heavy, so these shares needn't show which atom is held most loosely.", "A separate calculation of its harmonic spectrum, by frozen waves, found no imaginary mode at its own wavevectors.", "The remaining notes are on the crystal's structure and ground state.", "In r²SCAN+rVV10, a gap as narrow as this crystal's is often half the real one, or less."]}, "run_times": {"this_property": ["Drawing of randomly displaced supercells: 2 s on 4 vCPUs (AMD EPYC).", "r²SCAN+rVV10 single point, 146 runs: from 13 s (30 atoms, 24 k-points) to 70 s (50 atoms, 40 k-points) on 16 vCPUs (AMD EPYC), summing to 63 min.", "r²SCAN DFPT permittivity and Born charges with their ground state (10 atoms, 120 k-points, 720-point k-mesh for the density and further k-points of its own for the field's response): 3.6 min on 16 vCPUs (AMD EPYC).", "phono3py and FourPhonon, phonon Boltzmann transport with three-phonon scattering and randomly sampled four-phonon processes, after a fit of force constants to given forces (10 atoms, 918 three-phonon q-points): 3.5 min on 16 vCPUs (AMD EPYC).", "Together these used 19 vCPU-hours."]}}